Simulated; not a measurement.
{"formula": "CuP2TeO8", "space_group": "P2_1/m", "property": "refractive index and optical absorption", "method": {"name": "r²SCAN by independent particles, moved to HSE06's gap, without excitons, local fields, phonons or spin–orbit coupling", "program": "dft", "known_error": "We have no test on magnets, and in our tests on 54 other crystals with direct gaps over 1.2 eV, it missed the refractive index measured below the gap by 3% on average."}, "notes": ["The onsets share the error of HSE06's gap. In our tests on nine magnetic oxides of copper, HSE06's gap was always wider than the measured one, by 1.4 eV on average.", "The remaining notes are on the crystal's structure and ground state.", "r²SCAN binds monovalent Cu in oxides too weakly against divalent Cu and the metal, by about 0.1 eV for each Cu atom in our test against measurement. So it makes Cu₂O unstable against CuO and Cu, though the real one is stable.", "r²SCAN can choose the wrong magnetic order, or give one to a crystal that really has none."], "caution": "Some of these results are doubtful; see the notes after them.", "values": {"refractive_index_at_long_wavelengths": 1.79, "electronic_permittivity": 3.22, "refractive_index_at_589_nm": 1.83, "refractive_index_at_589_nm_by_polarisation": {"at 34° from a": 1.71, "at 47° from c": 1.87, "at 4° from b": 1.9}, "birefringence_at_long_wavelengths": 0.167, "birefringence_at_589_nm": 0.195, "abbe_number": 33, "onset_of_direct_absorption_at_1_per_μm_eV": 4.2, "onset_above_band_gap_eV": 0.12, "onset_of_direct_absorption_at_10_per_μm_eV": 4.26, "direct_absorption_at_589_nm_per_μm": 0, "efficiency_of_an_ideal_solar_cell_0.5_μm_thick_by_direct_absorption_percent": 0.0}, "structure": {"cell": {"a": 4.957, "b": 6.39, "c": 9.831, "beta": 102.72}, "sites": [["Cu", "2e", 0.2164, 0.25, 0.1954], ["P", "2e", 0.7395, 0.25, 0.4017], ["P", "2e", 0.8597, 0.25, 0.8828], ["Te", "2e", 0.2646, 0.25, 0.6693], ["O", "2e", 0.1574, 0.25, 0.8431], ["O", "2e", 0.4282, 0.25, 0.386], ["O", "2e", 0.8658, 0.25, 0.5611], ["O", "2e", 0.9226, 0.25, 0.0394], ["O", "4f", 0.3066, 0.5586, 0.1837], ["O", "4f", 0.1529, 0.5629, 0.6688]], "relaxed_in": "r²SCAN", "starting_structure": "a calculated one from the Materials Project"}, "ground_state": {"method": "r²SCAN", "program": "dft", "energy_above_hull_meV_per_atom": 22, "magnetic_order": "antiferromagnetic"}, "notes_on_the_results": {"notes": ["Every transition is moved up by 2.34 eV, which makes the least direct gap 4.14 eV, as in HSE06. The band gap in HSE06 is 4.08 eV, and without phonons nothing is absorbed between the two.", "The transition across r²SCAN's least direct gap is forbidden or nearly so: its Kane energy 2|p|²/m is under 0.01 eV. No transition at that point up to 3.0 eV higher has a mean Kane energy of 1 eV.", "Some polarisation reaches 1 per μm at 4.17 eV, and at 4.41 eV all of them do, a spread of 0.24 eV. The first polarisation lies at 51° from c and the last at 31° from a, 83° apart.", "Up to 11 eV, the mean ε₂, smoothed, has 5 peaks, of which the lowest in energy and the most prominent are 1.5 at 4.4 eV, 0.73 at 6.0 eV, 3.1 at 8.1 eV and 3.0 at 10.0 eV.", "The shift exceeds the gap that it corrects, so the strength of the absorption near the edge is uncertain. Where that absorption is strong, the index is uncertain too, even at long wavelengths. In a magnet one shift for all transitions is crude, and those within an ion's own shell, which colour many such crystals, are missing. If p, d or f levels of Te form a band edge, spin–orbit coupling mixes them, which can brighten a weak or forbidden transition, though not one that parity forbids, and can shrink the spread between polarisations.", "The remaining notes are on the crystal's structure and ground state.", "The crystal's relaxation moved far from the starting structure.", "Without a U, the gap in r²SCAN of a compound with moments on an open d shell can be several times too narrow."]}, "run_times": {"this_property": ["HSE06 single point with band energies (48 atoms, 12 k-points, bands at 10 k-points, spin-polarised): 1.9 min on 32 vCPUs (AMD EPYC).", "r²SCAN single point with independent-particle optics, 2 runs (48 atoms, 72 k-points, spin-polarised): 89 s (1 k-point for the optics, 66 empty bands) and 1.9 h (134 empty bands) on 16 vCPUs (AMD EPYC).", "Together these used 32 vCPU-hours."]}}